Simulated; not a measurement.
{"formula": "LiAmTi2O6", "space_group": "Pmc2_1", "property": "refractive index and optical absorption", "method": {"name": "r²SCAN by independent particles, moved to HSE06's gap, without excitons, local fields, phonons or spin–orbit coupling", "program": "dft", "known_error": "We have no test on magnets, and in our tests on 54 other crystals with direct gaps over 1.2 eV, it missed the refractive index measured below the gap by 3% on average."}, "notes": ["Spin–orbit coupling, which is left out, splits a partly filled f shell, and may change the gap and this spectrum markedly.", "The onsets share the error of HSE06's gap. We have no test on such magnets, and in our tests on four magnetic dioxides of actinides HSE06 missed the measured gap by 0.3 eV on average.", "Coordinates of k are in the reciprocal axes of the conventional cell.", "The remaining notes are on the crystal's structure and ground state.", "Nearly all the compounds of Am from which the hull is built are copies of like elements' compounds, so a missing competing phase is likelier than usual.", "A partly filled 5f shell has several states in r²SCAN, and a calculation can end in one that is up to 0.1 eV per atom above the lowest, with another gap and another ranking of the magnetic orders. In our tests against measurement, r²SCAN bound trivalent americium too weakly, by about 0.8 eV for each Am atom, and tetravalent by 0.4. So it can make americium divalent where it really isn't.", "The ground state's moments on americium are the spins alone, without the orbital moments that spin–orbit coupling brings. In trivalent americium, the usual kind, the orbital moment cancels the spin, so americium may really have no moment.", "r²SCAN puts the filled 5f levels of americium too high and the empty ones too low, so the real gap may be much wider than r²SCAN's, as it was by 1.5 to 2 eV in our tests of three dioxides.", "With spin–orbit coupling a gap in r²SCAN is usually too narrow, so it needn't be nearer the real one than the gap without.", "r²SCAN can choose the wrong magnetic order, or give one to a crystal that really has none."], "caution": "Some of these results are doubtful; see the notes after them.", "values": {"refractive_index_at_long_wavelengths": 2.17, "electronic_permittivity": 4.71, "refractive_index_at_589_nm": 2.23, "refractive_index_at_589_nm_by_polarisation": {"along a": 2.22, "along b": 2.29, "along c": 2.2}, "birefringence_at_long_wavelengths": 0.08, "birefringence_at_589_nm": 0.089, "abbe_number": 23, "onset_of_direct_absorption_at_1_per_μm_eV": 3.26, "onset_above_band_gap_eV": 0.06, "onset_of_direct_absorption_at_10_per_μm_eV": 3.33, "direct_absorption_at_589_nm_per_μm": 0, "efficiency_of_an_ideal_solar_cell_0.5_μm_thick_by_direct_absorption_percent": 1.9}, "structure": {"cell": {"a": 7.623, "b": 5.313, "c": 5.499}, "sites": [["Li", "2a", 0, 0.2095, 0], ["Am", "2b", 0.5, 0.2383, 0.0781], ["Ti", "4c", 0.2342, 0.2617, 0.5981], ["O", "2a", 0, 0.1549, 0.6257], ["O", "2b", 0.5, 0.3268, 0.6409], ["O", "4c", 0.2155, 0.438, 0.936], ["O", "4c", 0.2971, 0.0433, 0.3442]], "relaxed_in": "r²SCAN", "starting_structure": "a guess, made by putting other elements into another crystal's structure, with its cell estimated from like compounds, by learned potentials and a fit to DFT's volumes"}, "ground_state": {"method": "r²SCAN", "program": "dft", "energy_above_hull_meV_per_atom": 15, "magnetic_order": "antiferromagnetic"}, "notes_on_the_results": {"notes": ["Every transition is moved up by 2.45 eV, which makes the least direct gap 3.21 eV, as in HSE06. That is also its band gap.", "The transition across r²SCAN's least direct gap, at the zone-boundary point k = (0.5, 0.5, 0.5), is forbidden or nearly so: its Kane energy 2|p|²/m is under 0.01 eV. No transition at that point up to 3.0 eV higher has a mean Kane energy of 1 eV.", "The polarisations' onsets lie close together: their spread, from where one reaches 1 per μm to where all do, is 0.03 eV.", "Up to 10 eV, the mean ε₂, smoothed by 0.1 eV, has 5 peaks, of which the lowest in energy and the most prominent are 0.97 at 3.4 eV, 1.7 at 4.9 eV, 8.2 at 7.5 eV and 5.7 at 9.0 eV.", "The shift exceeds the gap that it corrects, so the strength of the absorption near the edge is uncertain. Where that absorption is strong, the index is uncertain too, even at long wavelengths. In a magnet one shift for all transitions is crude, and those within an ion's own shell, which colour many such crystals, are missing. With Am, spin–orbit coupling could lower the edge by anything from almost nothing to about 1.2 eV, and no value from this spectrum is corrected for that. If p, d or f levels of Am form a band edge, spin–orbit coupling mixes them, which can brighten a weak or forbidden transition, though not one that parity forbids. r²SCAN misplaces the f levels of Am, so the transitions from or to them are unreliable."]}, "run_times": {"this_property": ["HSE06 single point with band energies, 2 runs (20 atoms, 32 k-points, bands at 2 k-points, spin-polarised): 1.9 to 2.9 min each on 16 vCPUs (AMD EPYC).", "PBEsol+U single point, 2 runs (20 atoms, 18 k-points, spin-polarised): 33 to 62 s each on 4 vCPUs (Intel Xeon).", "PBEsol+U search for the lowest filling of the orbitals (20 atoms, 18 k-points, spin-polarised, light settings): 2.3 min on 4 vCPUs (Intel Xeon).", "r²SCAN single point with independent-particle optics, 2 runs (20 atoms, 200 k-points, spin-polarised): 2.5 min (1 k-point for the optics, 69 empty bands) and 23 min (97 empty bands, k·p interpolation between the k-points) on 16 vCPUs (Intel Xeon).", "Together these used 8.2 vCPU-hours."]}}